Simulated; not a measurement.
{"formula": "CsRbGa2As2O7", "space_group": "Imm2", "property": "relaxed structure and formation energy", "method": {"name": "r²SCAN", "program": "dft", "known_error": "On oxides and halides in our tests, it missed measured formation enthalpies by 0.07 eV per atom and volumes by 1% on average. Its competing phases and elements may have used any of our builds. Put on one zero, their energies agreed within 0.13 meV per atom in nine of ten, but about one magnetic run in fifty ended in another state."}, "notes": ["A learned potential took the relaxation's first steps, and DFT finished it. No distortion of lower symmetry was looked for, except any that an order of spins or orbitals brings, so the crystal may be unstable against one.", "The hull is built from a list of measured and predicted phases of these elements, in the same method. Most of those were relaxed by a learned potential and then loosely by DFT, which in a few left the potential's cell as it was.", "A label such as O1 counts that element's sites, in the structure's order.", "Our list of phases has no other structure of this formula, so none was compared.", "The gap in r²SCAN is typically 20 to 30% too narrow, by our tests."], "values": {"formation_energy_eV_per_atom": -1.831, "energy_above_hull_meV_per_atom": 9, "cohesive_energy_eV_per_atom": 4.35, "band_gap_eV": 3.99, "gap_is_direct": false, "least_direct_gap_eV": 4.07, "density_g_per_cm3": 4.1, "volume_Å3_per_atom": 19.32, "magnetic_order": "none", "dimensions_of_bonding": 3, "is_polar": true, "nearest_neighbours_Å": {"As–O": 1.77, "Ga–O": 1.8, "Cs–O": 2.91, "Rb–O": 3.14}, "neighbours": {"Cs": "5 O (1 at 2.91 and 4 at 3.07 Å), 6 As (2 at 3.85 and 4 at 4.02 Å) and 2 Ga at 3.99 Å [2 more O at 3.96 Å]", "Rb": "8 O (4 at 3.14 and 4 at 3.20 Å)", "Ga": "4 O (1 at 1.80, 1 at 1.84 and 2 at 1.85 Å) [GaO₄ tetrahedron, angles 100 to 113°]", "As": "3 O at 1.77 Å and 3 Cs (1 at 3.85 and 2 at 4.02 Å)", "O1": "2 Ga at 1.80 Å (133° apart) and 1 Cs at 2.91 Å", "O2": "1 As at 1.77 Å, 1 Ga at 1.84 Å (As–O–Ga 125°) and 2 Rb at 3.20 Å", "O3": "1 As at 1.77 Å, 1 Ga at 1.85 Å (As–O–Ga 125°), 1 Cs at 3.07 Å and 1 Rb at 3.14 Å"}, "shortest_distances_of_other_pairs_Å": {"Ga–Ga": 3.3, "Rb–Ga": 3.99}, "lowest_mixture_of_other_formulas": [{"formula": "Cs2Ga2As2O7", "space_group": "Imm2", "share_of_atoms": 0.5, "formation_energy_eV_per_atom": -1.843, "structure_is_from": "OQMD"}, {"formula": "Rb2Ga2As2O7", "space_group": "P-3m1", "share_of_atoms": 0.5, "formation_energy_eV_per_atom": -1.836, "structure_is_by_analogy": true}], "energy_above_that_mixture_meV_per_atom": 9}, "structure": {"cell": {"a": 5.493, "b": 10.025, "c": 9.123}, "sites": [["Cs", "2a", 0, 0, 0], ["Rb", "2b", 0, 0.5, 0.1634], ["Ga", "4d", 0, 0.1647, 0.3984], ["As", "4d", 0, 0.2893, 0.7224], ["O", "2a", 0, 0, 0.3193], ["O", "4d", 0, 0.1526, 0.6], ["O", "8e", 0.2412, 0.2316, 0.835]], "relaxed_in": "r²SCAN", "before_relaxation": {"source": "a calculated one from the Open Quantum Materials Database", "space_group": "Imm2", "cell": {"a": 5.515, "b": 9.881, "c": 9.101}, "sites": [["Cs", "2a", 0, 0, 0], ["Rb", "2b", 0, 0.5, 0.1615], ["Ga", "4d", 0, 0.1651, 0.3993], ["As", "4d", 0, 0.2892, 0.7247], ["O", "2a", 0, 0, 0.3127], ["O", "4d", 0, 0.1477, 0.6017], ["O", "8e", 0.2418, 0.2267, 0.8389]]}}, "notes_on_the_results": {"notes": ["Through its 4 O, Ga shares corners with 1 Ga (Ga–O–Ga 133°) and 3 As. Through its 3 O, As shares corners with 3 Ga. That count leaves out Cs and Rb.", "The formation energy is relative to bcc Cs, bcc Rb, α-Ga, black As (not its usual form) and O₂ molecules.", "No moments survive from a start with parallel spins.", "The band gap is indirect, from the zone-boundary point k = (0.5, 0, 0.5) to a point near k = (0, 0, 0.82). The least direct gap lies at a point near k = (0, 0, 0.83). Here k is in the reciprocal axes of the conventional cell."]}, "run_times": {"relaxation_and_ground_state": ["The learned potential PET-MAD, first guess at the structure, which DFT may not use (13 atoms): 8 s on 4 vCPUs (AMD EPYC).", "r²SCAN single point, 2 runs (13 atoms): 27 s (160 k-points) and 29 s (45 k-points, spin-polarised) on 4 vCPUs (Intel Xeon).", "r²SCAN relaxation (13 atoms, 45 k-points, 6 steps): 38 s on 4 vCPUs (Intel Xeon).", "r²SCAN single point with band energies, 2 runs (13 atoms, 45 k-points): 20 s (bands at 19 k-points) and 27 s (bands at 51 k-points) on 4 vCPUs (Intel Xeon).", "Together these used 9.9 vCPU-minutes."]}}